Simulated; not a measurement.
{"formula": "Ti6IrSb", "space_group": "Pm-3", "property": "electric field gradients and quadrupole couplings", "method": {"name": "r²SCAN", "program": "dft", "known_error": "In our tests on 74 crystals, none a known magnet or with a U, 83 quadrupole couplings lay typically 10% from the measured ones, but small ones can be far off, and in four salts with nearly degenerate d orbitals Fe's Mössbauer splittings were mostly 1.6 to 3 times too large."}, "notes": ["The gradients are for atoms at rest. Vzz is the tensor's principal value of largest size. A coupling is the size of eQVzz/h, for the isotope's tabulated quadrupole moment Q (Stone, IAEA, INDC(NDS)-0833, 2021).", "Spin–orbit coupling is left out, which can move the gradients at and beside Ir and Sb. In our tests it moved some heavy elements' by next to nothing, and Bi's in Bi₂Se₃ by over half.", "The gradients are those of the magnetic state, whose order, uneven filling of the orbitals or slight distortion can give a site a gradient or an asymmetry that the structure's symmetry forbids. Where it makes a site's atoms differ, the largest is given. An NQR line leaves out the hyperfine field of that order, which would split it."], "caution": "Some of these results are doubtful; see the notes after them.", "structure": {"cell": {"a": 5.097}, "sites": [["Ti", "6f", 0.2369, 0, 0.5], ["Ir", "1a", 0, 0, 0], ["Sb", "1b", 0.5, 0.5, 0.5]], "relaxed_in": "r²SCAN", "starting_structure": "a calculated one, made by putting other elements into a structure from the Materials Project or the Crystallography Open Database and relaxing it with the learned potential PET-OMat"}, "values": {"sites": {"Ti": {"Vzz_1e21_V_per_m2": -4.73, "asymmetry": 0.1, "Vzz_axis": "along ⟨100⟩", "isotope": "49Ti", "quadrupole_coupling_size_MHz": 28.3, "highest_NQR_line_MHz": 6.05}, "Ir": {"Vzz_1e21_V_per_m2": null}, "Sb": {"Vzz_1e21_V_per_m2": 0.18, "asymmetry": 0.82, "isotope": "121Sb", "quadrupole_coupling_size_MHz": 2.32, "highest_NQR_line_MHz": 0.631}}}, "ground_state": {"method": "r²SCAN", "program": "dft", "energy_above_hull_meV_per_atom": 16, "magnetic_order": "antiferromagnetic", "kind_of_order_is_decided_in_this_method": false}, "notes_on_the_results": {"notes": ["In 10²¹ V/m², Vzz comes out as −0.43 (asymmetry 0.33) at Ir. That isn't given as a value, since this run lacks the harder PAW data that we use for that element.", "Among the atoms of Ti, Vzz lies along 3 different directions.", "At Sb, a coarser mesh of k-points may change the gradient by up to a quarter, or by 0.04 × 10²¹ V/m² where it is small.", "Where the asymmetry is near 1, Vzz's sign and axis say little.", "The remaining notes are on the crystal's structure and ground state.", "The magnetic order is undecided, since the lowest states are too close to rank with confidence. Only some starts reach its moments, and DFT often gives such a metal moments that the real one lacks, so this one's may not be real."]}, "run_times": {"this_property": ["r²SCAN single point with electric field gradients, 2 runs (16 atoms, spin-polarised): 38 s (320 k-points) and 70 s (700 k-points) on 16 vCPUs (AMD EPYC)."]}}